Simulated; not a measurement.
{"fragment": "SiH3CH3", "formula": "SiCH6", "covered_by": "(Cp)*, 6 in the cell, or 4.0 a nm²", "abbreviations": {"Cp": "cyclopentadienyl, C5H5"}, "face": "CoSi₂(111)", "about": "Part of a network of reactions for the thermal atomic layer deposition of CoSi2 on itself. The slab was cut from the crystal at rev-vdW-DF2's lattice (a = 5.349 Å), and is 10.7 Å thick, with its lowest 50% of atoms held and Si outermost. In rev-vdW-DF2 it had the lowest surface energy of 18 endings of 9 low-index faces that aren't polar, each in its smallest cell, at chemical potentials midway between those of the film's equilibria with its two neighbouring solids. In rev-vdW-DF2's tests of this slab with Cl, CO and an adatom, a finer k-mesh than the energies' moved an energy of adsorption by up to 0.02 eV (1.6%), a wider cell (where the site was the same) by 0.01 eV (1.2%), and more held layers by 0.09 eV (7.5%), where the percentages are of those energies' mean size.", "method": "Plane-wave PAW DFT in our DFT code. rev-vdW-DF2 made the structures and vibrations, from starts that learned potentials proposed, and r²SCAN+rVV10, optB88-vdW and RPBE are single points on those structures. optB88-vdW is close kin to rev-vdW-DF2, so their agreement shows little. RPBE has no dispersion, so it binds large fragments too weakly, to the slab and to each other. A star marks what is adsorbed. Energies are electronic, with no zero-point energy unless they say so. PET-MAD ran with D3 dispersion. The slab is Co48Si96, with its lowest 72 atoms held, in a cell of 1.49 nm² by 30 Å, with a dipole correction. Its k-mesh is 2×2 shifted for structures and 3×3 shifted for energies, which are extrapolated from a Gaussian smearing of 0.2 eV. Each energy had a search for lower electronic states. rev-vdW-DF2's also tested for a magnet, and the other methods have spin only where it found one. In a bond or a structure the slab's atoms are marked (s) and the layer's (l), and z is from the slab's highest atom under the layer alone. Atoms count as bonded within 1.22 times the sum of their covalent radii plus 0.1 Å, and hollows of different stacking aren't told apart. Wavenumbers are with the slab held still, so by the reduced mass the stretch of a bond to one of its atoms is too low, by up to about half where that atom is much the lighter. The layer is held still too, so the stretch of a heavy atom's bond to one of its light atoms can be several times too low. The layer's copies are spectators, and whatever the equation names is added to them. Every structure has that same count, which stay whole on the slab but are arranged anew, and its energy is taken against the layer alone, as its own search arranged it, which needn't be the lowest way. What is added can squeeze the spectators into the rest of a small cell, which can cost more than on a wide face at this coverage. Only a metal atom that is added, bare or in a complex, may bond to spectators, and not if one of its ligands is their like. Any other bond to one counts as another species, and so as another step. Whether such a layer would form, or last at a process's temperature, isn't tested here.", "the_layer_alone_in_rev-vdW-DF2": {"copies_by_their_bonds": {"C to 1 Si": 3, "C to 1 Co; C to 1 Si (×2)": 1, "C to 1 Co; C to 1 Co and 1 Si; C to 1 Si": 1, "C to 1 Co and 1 Si (×4); C to 1 Si": 1}}, "known_errors": ["Against 9 binding energies of H, O and small molecules on Ru, Rh and Ir, derived from measurements, the mean absolute error was 0.33 eV (29% of the mean size) in rev-vdW-DF2, 0.49 (43%) in r²SCAN+rVV10, 0.33 (29%) in optB88-vdW and 0.29 (25%) in RPBE. In rev-vdW-DF2, all of them were too strong. RPBE's error is mostly that of NH₃ and two alkanes, which it binds too weakly or not at all. In rev-vdW-DF2, 7 differences between them of over 0.2 eV (0.61 on average) were 25% off, and 100% had the right sign. So rev-vdW-DF2 missed our pass mark (0.2 eV and 25%, with differences under 50% off and 85% right in sign). Trends between faces are barely tested. No measured case had a halogen, a precursor or a large ligand, or was on Mo or a compound.", "That check is of clean faces. Among spectators only two values were checked, water's binding among O on Ru and CO's barrier to burning among O on Rh (with 0.44 of a layer, against the measured 0.5), and the mean absolute error was 0.18 eV (20% of the mean size) in rev-vdW-DF2, 0.33 (37%) in r²SCAN+rVV10, 0.18 (21%) in optB88-vdW and 0.27 (30%) in RPBE. These are too few for a pass.", "A lower arrangement may exist. A fragment that is no step's reactant has seldom had such a start.", "Of 161 random states and tops on covered faces, a search twice as long from another seed found one lower by over 0.1 eV for 29 (18%), by 1.12 eV at most, and only a higher one for 25. It found one for 1 of the 2 that had none.", "In 14 random cases with no spin in the narrower cells, VASP's r²SCAN+rVV10 gave the saddles' heights over their two ends within 0.008 eV of this program's on average (1.0% of their mean size), and 0.04 eV at worst."], "search": "The learned potential PET-MAD relaxed 56 starts, and then 32 changes to the lowest. The starts brought the free molecule down onto the layer or into a hole in it, or took its poses from the clean face, so a lower form may lie behind a barrier. Another learned potential relaxed the lowest again. DFT relaxed 4 of the proposed structures.", "reaction": "SiH3CH3(g) → SiH3CH3*", "its_energy_eV": {"covered": {"rev-vdW-DF2": -0.34, "r²SCAN+rVV10": -0.36, "optB88-vdW": -0.46, "RPBE": 0.23, "range": "0.69 eV, 199% of their mean size (0.12 eV without RPBE)", "signs": "differ, but only by RPBE's"}, "clean": {"rev-vdW-DF2": -0.28, "r²SCAN+rVV10": -0.28, "optB88-vdW": -0.35, "RPBE": 0.14}}, "rise_from_the_clean_face_eV": {"rev-vdW-DF2": -0.07, "r²SCAN+rVV10": -0.08, "optB88-vdW": -0.12, "RPBE": 0.09, "range": "0.21 eV, of values near zero (0.05 eV without RPBE)", "signs": "differ, but only by RPBE's"}, "in_rev-vdW-DF2": {"bonded": "it lies clear of the slab", "bonded_on_the_clean_face": "no bond to the slab", "bonds_to_the_slab_Å": "none, and the nearest contact is 4.24 Å", "own_bonds_Å": {"C1–H2": 1.1, "C1–H3": 1.1, "C1–H4": 1.1, "C1–Si5": 1.88, "Si5–H6": 1.5, "Si5–H7": 1.49, "Si5–H8": 1.49}, "bader_charge_e": 0.01, "bader_charges_e": {"C1": -0.72, "H2": 0.02, "H3": 0.03, "H4": 0.0, "Si5": 2.66, "H6": -0.66, "H7": -0.66, "H8": -0.66}, "work_function_eV": {"the_layer_alone": 4.06, "with_it": 4.06}, "wavenumbers_cm-1": "36 52 56 84 91 147 247 506 513 682 856 860 907 931 934 1240 1407 1415 2142 2155 2160 2942 3013 3027", "to_the_nearest_spectators_Å": ["H3–H(l) 2.51", "H6–H(l) 2.99", "Si5–H(l) 3.11"], "structure_Å": "C1 0.00 0.00 4.87; H2 -0.43 -0.27 5.84; H3 0.63 -0.83 4.53; H4 -0.83 0.11 4.15; Si5 1.02 1.57 4.99; H6 1.63 1.90 3.67; H7 0.17 2.73 5.41; H8 2.12 1.41 5.99; H(l) -0.37 -2.73 3.22; H(l) 3.86 3.50 2.47; H(l) -1.11 2.48 2.92"}, "notes": ["Some of the clean face's values are from a cell of another width."], "run_times": ["a search for a fragment's layers with the learned potential PET-MAD (244 atoms): 6,794 s on 16 vCPUs (AMD EPYC).", "anneals by molecular dynamics, and relaxations with a learned potential, and not DFT (204 atoms): 115 s on one shared H100.", "relaxations with a learned potential, and not DFT, 2 runs (204 to 212 atoms): 3 s each on one shared H100.", "rev-vdW-DF2 relaxation of a slab in our DFT code, 8 runs (204 to 212 atoms): 220 to 794 s each on 16 vCPUs (AMD EPYC, Intel Xeon).", "rev-vdW-DF2 single point on a slab in our DFT code, with a search for lower electronic states, 2 runs (204 to 212 atoms): 369 to 684 s each on 32 vCPUs (AMD EPYC, Intel Xeon).", "a search for a fragment's poses with the learned potential PET-MAD (152 atoms): 346 s on 16 vCPUs (Intel Xeon).", "a search for a fragment's poses among spectators with the learned potential PET-MAD (212 atoms): 1,081 s on 16 vCPUs (AMD EPYC).", "r²SCAN+rVV10 single point on a slab in our DFT code, with a search for lower electronic states, 2 runs (204 to 212 atoms): 197 to 823 s each on 32 vCPUs (AMD EPYC, Intel Xeon).", "optB88-vdW single point on a slab in our DFT code, with a search for lower electronic states, 2 runs (204 to 212 atoms): 60 to 70 s each on 32 vCPUs (AMD EPYC).", "RPBE single point on a slab in our DFT code, with a search for lower electronic states, 2 runs (204 to 212 atoms): 43 to 59 s each on 32 vCPUs (AMD EPYC).", "rev-vdW-DF2 single point on a slab in our DFT code, with a search for lower electronic states (204 atoms): 80 s on 16 vCPUs (AMD EPYC).", "rev-vdW-DF2 force constants of an adsorbate by finite differences in our DFT code, 2 runs (212 atoms): 620 to 1,121 s each on 16 vCPUs (AMD EPYC, Intel Xeon)."]}